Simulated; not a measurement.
{"formula": "C8H9F8N4NiSb", "space_group": "P4/nmm", "property": "magnetic ordering temperature, exchange couplings and magnons", "method": {"name": "r²SCAN+rVV10 fit to collinear orders' energies, with a classical Monte Carlo", "program": "The DFT code and UppASD 6.0.2", "known_error": "On insulators in our tests, it came within a quarter of the measured ordering temperature for 8 of 17, and was mostly too high."}, "notes": ["The couplings are from the energies of collinear orders, with the relaxed crystal held. 9 runs were made, in cells of up to 124 atoms. The k-meshes have 8 to 16 points.", "The magnons are from linear spin-wave theory without anisotropy.", "The Curie–Weiss temperature is much rougher than an ordering temperature, and can have the wrong sign where couplings compete.", "A coupling's neighbours are the number of such pairs that an atom of its first site has, on average.", "With the same couplings, quantum spins S would have mean-field and Curie–Weiss temperatures (S + 1)/S times as large as these classical ones.", "For Cr, Mn, Fe and Ni, r²SCAN's couplings are about 1.2 to 2.2 times too strong (judging by Alaei et al., arXiv:2504.15764). Classical spins order too low, which partly hides that in the temperature.", "The values leave out spin–orbit coupling.", "The remaining notes are on the crystal's structure and ground state.", "Without a U, the gap in r²SCAN+rVV10 of a compound with moments on an open d shell can be several times too narrow.", "r²SCAN+rVV10 can choose the wrong magnetic order, or give one to a crystal that really has none."], "structure": {"origin_choice": 2, "cell": {"a": 9.774, "c": 6.394}, "sites": [["Ni", "2a", 0.75, 0.25, 0], ["Sb", "2c", 0.25, 0.25, 0.4042], ["C", "16k", 0.0254, 0.5747, 0.1702], ["N", "8g", 0.1003, 0.8997, 0], ["H", "2b", 0.75, 0.25, 0.5], ["H", "16k", 0.0463, 0.6338, 0.3092], ["F", "2c", 0.25, 0.25, 0.1102], ["F", "2c", 0.25, 0.25, 0.699], ["F", "4f", 0.75, 0.25, 0.3227], ["F", "8i", 0.25, 0.0554, 0.4073]], "relaxed_in": "r²SCAN+rVV10", "starting_structure": "a measured one from the Crystallography Open Database"}, "values": {"neel_temperature_K": 24, "mean_field_temperature_K": 37, "curie_weiss_temperature_K": -37, "model_keeps_the_order": true, "magnon_bandwidth_meV": 9.6, "fastest_magnon_speed_km_per_s": 7.3, "slowest_magnon_speed_km_per_s": 4.4, "mean_spins_with_what_they_induce_μB": {"Ni": 2.0}, "chief_couplings": [{"pair": "Ni–Ni", "distance_Å": 6.39, "neighbours": 2, "spins": "opposed", "J_meV": -2.99}, {"pair": "Ni–Ni", "distance_Å": 6.91, "neighbours": 4, "spins": "opposed", "J_meV": -0.9}]}, "ground_state": {"method": "r²SCAN+rVV10", "program": "dft", "energy_above_hull_meV_per_atom": 199, "magnetic_order": "antiferromagnetic"}, "notes_on_the_results": {"notes": ["They are fitted to E = −Σ J e·e over pairs of unit vectors, so a positive J favours parallel spins. There are 2 couplings, out to 6.9 Å, which take in those of longer bonds. The fit misses the energies by 0.00 meV per spin, where those energies span 9.6 meV per spin.", "All of one atom's couplings add up to: Ni +9.58 meV. In such a sum each counts as positive where it favours this order. In the model, parallel spins lie 9.6 meV per spin above this order, with the structure held.", "In the model this order is stable against every small turn, so no spiral, canting or other order lies lower."]}, "run_times": {"this_property": ["r²SCAN+rVV10 single point, 9 runs (spin-polarised): from 13 s (62 atoms, 16 k-points) to 29 s (124 atoms, 8 k-points) on 16 vCPUs (AMD EPYC), summing to 3.1 min.", "UppASD, classical Heisenberg Monte Carlo temperature scan with the model's ground state and spin waves (4 spins and 12 couplings per cell, supercells of some thousands of spins): 17 s on 16 vCPUs (AMD EPYC).", "Together these used 55 vCPU-minutes."]}}